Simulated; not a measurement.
{"formula": "Rb2Ag2NpTe4", "space_group": "C2/m", "property": "magnetic ground state among collinear orders", "method": {"name": "r²SCAN+rVV10", "program": "dft", "known_error": "On compounds of Ce, Yb and the actinides in our tests, it told rightly whether a magnet has a net moment or is an antiferromagnet in 29 of 41, and gave moments to 30 of 43 that have no magnetic order."}, "notes": ["The moments are spins alone, and a site's is that within a sphere whose radius is about 0.4 of its atom's shortest bond.", "A label such as Te1 counts that element's sites, in the structure's order.", "The values with spin–orbit coupling rest on a further run, with no atom moved and the spins started along c. All the others leave it out. A small change in an actinide's spin doesn't show that the coupling matters little.", "A partly filled 5f shell has several states in r²SCAN, and a calculation can end in one that is up to 0.1 eV per atom above the lowest, with another gap and another ranking of the magnetic orders.", "The moments on neptunium are the spins alone, without the orbital moment, which opposes the spin and is usually as large or larger. The real moments on neptunium, and their order, may be quite different, or they may vanish.", "The fillings of the 5f orbitals in these states weren't compared, so some of the difference between them may not be a coupling of the spins."], "caution": "Some of these results are doubtful; see the notes after them.", "values": {"magnetic_order": "antiferromagnetic", "kind_of_order_is_decided_in_this_method": true, "net_moment_μB_per_formula_unit": 0.0, "site_moments_μB": {"Np": [3.36, -3.36], "Te1": [0.06, -0.06]}, "with_spin_orbit": {"sizes_of_spin_moments_μB": {"Np": 3.18}}, "without_it_on_the_same_k_points": {"sizes_of_spin_moments_μB": {"Np": 3.36}}, "list_of_orders": [{"order": "the ground state's order (spins opposed in all of the Np–Np pairs at 4.48 Å, half at 8.41 Å and all at 8.65 Å)", "energy_meV_per_magnetic_atom": -83}, {"order": "spins opposed in all of the Np–Np pairs at 4.48 Å, half at 8.41 Å and none at 8.65 Å", "energy_meV_per_magnetic_atom": -82}, {"order": "spins opposed in none of the Np–Np pairs at 4.48 Å, all at 8.41 Å and none at 8.65 Å", "energy_meV_per_magnetic_atom": -5.9}, {"order": "spins opposed in none of the Np–Np pairs at 4.48 Å, all at 8.41 Å and all at 8.65 Å", "energy_meV_per_magnetic_atom": -5.8}, {"order": "parallel spins", "energy_meV_per_magnetic_atom": 0}]}, "structure": {"cell": {"a": 16.308, "b": 4.492, "c": 8.615, "beta": 109.71}, "sites": [["Rb", "4i", 0.1335, 0, 0.571], ["Ag", "4i", 0.3156, 0, 0.0138], ["Np", "2a", 0, 0, 0], ["Te", "4i", 0.1951, 0, 0.1942], ["Te", "4i", 0.4866, 0, 0.2382]], "relaxed_in": "r²SCAN+rVV10", "starting_structure": "a calculated one from the Alexandria database"}, "ground_state": {"method": "r²SCAN+rVV10", "program": "dft", "energy_above_hull_meV_per_atom": 0}, "notes_on_the_results": {"notes": ["By their coarse meshes of k-points, the list's energies can be several meV off.", "Spins are opposed in all of the Np–Np pairs at 4.49 Å. The spins form alternating (1 1 −1) layers, 4.0 Å apart.", "This is the lowest state found from six collinear starts. The list's distances and energies, per Np, are from rougher runs with fewer k-points, on the structure relaxed from parallel spins. With the two compared states relaxed and with the full k-points, this state lies 87 meV per Np below parallel spins. The list leaves out further states, from 0.0 up.", "The ground state's band edges weren't searched for again with spin–orbit coupling, so its gap with that may be too wide.", "In r²SCAN+rVV10, a gap as narrow as this crystal's is often half the real one, or less."]}}